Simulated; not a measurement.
{"formula": "Mg5In6Sn", "space_group": "Immm", "property": "optical response and colour of a metal", "method": {"name": "r²SCAN", "program": "dft", "known_error": "In our tests on 21 metals, its reflectance near 633 nm missed the measured one by 4 percentage points in the median, but by 19 to 28 in copper, TiN and AuAl₂, and in an earlier test by 38 in VN."}, "notes": ["The spectrum is that of independent particles, without local fields or spin–orbit coupling. The free electrons' damping isn't calculated, but taken as 0.1 eV. The transitions between bands are smeared by 0.1 eV, and their lifetimes, which would smooth peaks and dips, are left out.", "A reflectance is a flat surface's at normal incidence, and the colour is that of its mirror reflection in daylight. They and ε are means over polarisations. The film is free-standing and has that mean ε, and the sunlight is AM1.5G. The sphere is far smaller than the wavelength, and a value for a range is a mean over photon energy.", "The lowest plasmon is taken as the first energy at which ε₁ rises through zero with an ε₂ under 2, or under 5 if that zero is sharp. The strongest peak of energy loss can lie far higher. Over 8 eV ε₁ often grazes zero, so the plasmon can be many eV wide, and another zero could have counted. Its energy hasn't been tested against measurement."], "values": {"unscreened_plasma_energy_of_free_electrons_eV": 7.35, "least_unscreened_plasma_energy_over_polarisations_eV": 6.61, "polarisation_of_plasmon_and_onset": "along a", "lowest_plasmon_eV": 11.65, "interband_onset_eV": null, "reflectance_percent": {"450 nm": 86, "550 nm": 86, "633 nm": 86, "650 nm": 87}, "permittivity_at_633_nm": {"ε1": -37, "ε2": 21}, "interband_ε2": {"0.5 eV": 162, "0.75 eV": 84, "1 eV": 64, "1.25 eV": 57, "1.5 eV": 46, "2 eV": 19, "3 eV": 6.1, "5 eV": 1.2}, "plasmonic_quality_−ε1/ε2_at_633_nm": 1.8, "colour_CIELAB": {"L*": 94, "a*": 0, "b*": 0, "C*": 0}, "sunlight_absorbed_by_an_opaque_piece_percent": 14, "daylight_through_a_10_nm_film_percent": 14, "width_of_hyperbolic_range_eV": 0.0, "absorption_of_a_small_sphere_in_water_um2_per_um3": {"400 to 700 nm": 4.9, "700 to 1350 nm": 1.4}, "mean_interband_ε2_from_800_to_2500_nm": 74}, "structure": {"cell": {"a": 4.578, "b": 8.974, "c": 13.67}, "sites": [["Mg", "2a", 0, 0, 0], ["Mg", "4i", 0, 0, 0.3415], ["Mg", "4j", 0.5, 0, 0.1728], ["In", "4h", 0, 0.266, 0.5], ["In", "8l", 0, 0.2419, 0.17], ["Sn", "2d", 0.5, 0, 0.5]], "relaxed_in": "r²SCAN", "starting_structure": "a calculated one from the Alexandria database"}, "ground_state": {"method": "r²SCAN", "program": "dft", "energy_above_hull_meV_per_atom": 51, "magnetic_order": "none"}, "notes_on_the_results": {"notes": ["The free electrons' plasma energy is 7.35 eV (7.7 along a, 6.6 along b and 7.7 along c). The plasmon is given for light polarised along a, where the crystal conducts best. With the transitions between bands, the lowest plasmon lies at 11.65 eV, where that polarisation's ε₁ rises through zero and ε₂, with the free electrons' part, is 0.08.", "For light polarised along a, the ε₂ of the transitions between bands is already over 1 at 0.3 eV, the lowest energy that is looked at, so no onset is given. A clear window, in which it stays under 1 just above the plasmon, is looked for only where the plasmon lies under 5 eV.", "At 633 nm, depending on the polarisation, it reflects 87% along a, 84% along b and 88% along c, a contrast of 4 points.", "The absorption of a small sphere of it in water has no strong, clear peak between 0.5 and 5 eV, but rises to 87 μm² per μm³ by 5 eV. The sphere's plasmon needs ε₁ near −3.5 and a small ε₂."]}, "run_times": {"this_property": ["r²SCAN single point with independent-particle optics (12 atoms, 288 k-points, 144-point k-mesh for the optics, 153 bands, k·p interpolation between the k-points): 2.9 min on 4 vCPUs (AMD EPYC)."]}}